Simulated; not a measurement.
{"formula": "K3Co(CN)6", "space_group": "P2_1/c", "property": "effective masses", "method": {"name": "r²SCAN without spin–orbit coupling or phonons, as the bare bands' conductivity masses, averaged over each edge's carriers at 300 K", "program": "The DFT code and BoltzTraP2 26.3.1"}, "notes": ["A carrier's mass is the harmonic mean over directions.", "The distance to the next band is the least at one k-point, among the states within 0.1 eV of the edge.", "A density-of-states mass gives the effective density of states at 300 K, and can lie under the conductivity mass where a band isn't parabolic.", "Coordinates of k are in the reciprocal axes of the conventional cell.", "The remaining notes are on the crystal's structure and ground state.", "The gap in r²SCAN is typically 20 to 30% too narrow, by our tests.", "r²SCAN puts the magnetic metals Cr, Fe and Co too low in energy beside many of their compounds, so this crystal's energy above the hull may be too high."], "caution": "Some of these results are doubtful; see the notes after them.", "values": {"electron_mass_mₑ": 32, "electron_masses_by_direction_mₑ": {"at 18° from the normal to the ab plane": 24, "at 18° from a": 38, "along b": 41}, "electron_density_of_states_mass_mₑ": 20, "effective_density_of_conduction_states_at_300_K_per_cm3": 2.3e+21, "conduction_bottom_at": "near k = (0.3, 0, −0.3)", "distance_to_the_next_conduction_band_eV": 0.0, "hole_mass_mₑ": 14, "hole_masses_by_direction_mₑ": {"along b": 9.0, "at 7° from c": 13, "at 7° from the normal to the bc plane": 40}, "hole_density_of_states_mass_mₑ": 14, "effective_density_of_valence_states_at_300_K_per_cm3": 1.3e+21, "valence_top_at": "Γ", "distance_to_the_next_valence_band_eV": 0.0}, "structure": {"cell": {"a": 7.006, "b": 10.321, "c": 8.328, "beta": 107.45}, "sites": [["K", "2a", 0, 0, 0], ["K", "4e", 0.4988, 0.2292, 0.875], ["Co", "2c", 0, 0, 0.5], ["C", "4e", 0.1196, 0.1637, 0.5272], ["C", "4e", 0.1812, 0.5554, 0.8876], ["C", "4e", 0.1825, 0.5507, 0.2053], ["N", "4e", 0.1999, 0.2362, 0.0471], ["N", "4e", 0.2922, 0.5896, 0.8166], ["N", "4e", 0.2947, 0.5807, 0.3337]], "relaxed_in": "r²SCAN", "starting_structure": "a calculated one from the Materials Project"}, "ground_state": {"method": "r²SCAN", "program": "dft", "energy_above_hull_meV_per_atom": 49, "magnetic_order": "none"}, "notes_on_the_results": {"on_the_method": {"known_error": "We have no test on bands as narrow as its electrons' and holes', whose masses depend strongly on the functional, and whose real carriers often hop as small polarons."}}, "run_times": {"this_property": ["r²SCAN single point with band energies, 5 runs (32 atoms, 20 k-points): from 17 s (bands at 32 k-points) to 53 s (bands at 320 k-points) on 16 vCPUs (AMD EPYC), summing to 2.9 min.", "r²SCAN single point with band energies (32 atoms, 20 k-points, bands at 2 k-points): 18 s on 4 vCPUs (AMD EPYC).", "BoltzTraP2, band interpolation and Boltzmann transport (32 atoms, 10 bands, 287 irreducible k-points): 4 s on 4 vCPUs (AMD EPYC).", "Together these used 47 vCPU-minutes."]}}